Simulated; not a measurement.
{"material": "amorphous TiO₂", "defect": "Ba in place of Ti", "method": "These results are calculated by density functional theory, in the hybrid HSE06 unless a key names another functional. The film is modelled by 6 periodic cells, with no surface, which were chosen from 8 for a low energy and a wide gap. First the learned potential PET-MAD-S 1.6 quenched them from the melt at about 50 K/ps, with springs to keep hot anions from pairing. r²SCAN then aged each by keeping whichever of over 100 local disturbances lowered it, and r²SCAN+rVV10 relaxed it to zero stress. Plain r²SCAN then relaxed its atoms once more. Each site is a random Ti atom of a cell. The film only relaxes about the defect, and isn't melted or annealed with it, so an impurity that was there during growth may be bonded otherwise. Our plane-wave PAW DFT code relaxed each charge at fixed volume and spin, first in r²SCAN (500 eV) from distorted starts and from the neighbouring charges' structures, and then in HSE06 (450 eV) from the best of those, at Γ. Spin–orbit coupling and zero-point motion are left out. Charged cells have Kumagai and Oba's correction, and vertical levels that of Gake et al., both in our own code, with the film's dielectric constants from perturbation theory in r²SCAN, at Γ in one to three of its cells.", "known_error": "In our tests, mostly on vacancies, H and main-group guests in oxides and nitrides, a site's thermodynamic level in HSE06 moved by 0.05 eV in VASP at the same structures (root mean square), by 0.2 in a cell four times as large, and by 0.2 with 60% more starts, which moved a mean of six sites by 0.1. Most hardly moved, and a few by 1 eV or more. Those starts moved HSE06's vertical levels by 0.4 eV, and formation energies in both HSE06 and r²SCAN by 0.2, apart from two sites in Si₃N₄. Where we compared them, HSE06's gaps of such cells lay from about 1.5 eV under measured ones (SiO₂ and AlN) to about 1 over (Nb₂O₅), so whether a level near an edge is in a real film's gap isn't settled.", "check_against_measurements": "In HSE06, eleven vertical levels in amorphous oxides were 0.9 eV from measured absorption, photoemission and detrapping energies (root mean square), which misses our bar of 0.6, though an absorption also has the attraction that these leave out. The error in a change was 1.2 eV, against 2.1 for predicting none. HSE06's thermodynamic levels in two silicate glasses failed against redox potentials in melts: under 80% of pairs were in order, and changes were worse than predicting none. A melt compensates each charge and these cells don't, and the errors follow the defect's charge, by about 1 eV for each unit.", "definitions": "A level is the Fermi level at which two relaxed charges are equal in energy, whatever barrier lies between them. A vertical level keeps the atoms of its first charge, and has no attraction between electron and hole. Each method's edges are its own highest filled and lowest empty levels of the same cell with nothing added. They can be tail states, and they and the film's own traps can lie on the miscoordinated atoms that a fast quench leaves. U is the level at which a charge gains an electron less that at which it loses one. It is given only at sites where every carrier is on or beside the defect, and the spin on the Ba changes in both steps with no bond between anions made or broken, so its mean needn't be the difference of the mean levels. A carrier counts as spread if under about half of it lies in a sphere of 15 atoms' volume. So small a cell can't hold a shallow, hydrogen-like state. A state with no unpaired electron is spin-restricted. Each method has its own state of each charge, which is the lowest that it found, except that one with a spread carrier has to be 0.7 eV lower to count, and one with a carrier trapped elsewhere 0.5 eV. Charges that weren't tried can be lower, as the film itself can trap further carriers. A bond is any contact within 0.45 Å of the covalent radii's sum that no third atom bridges at over 80°. Formation energies have the Fermi level at the method's own valence edge, and exchange atoms with bcc Ba and ω-Ti. They leave out what the glass itself gained, where undoing the defect shows a gain. If the Ba held all the change, its formal valence would be the charge plus 4. An atom's spin or share is that in its Voronoi cell.", "charges_tried": ["0", "−1", "−2"], "site": "6 of 6", "place_angstrom": [9.7, 6.07, 7.18], "bonds_of_the_Ti_that_was_there_in_r2scan": "O at 1.86, O at 1.88, O at 1.91, O at 1.95, O at 2.18, O at 2.49 Å", "the_host_cells_atoms_by_number_of_bonds_in_r2scan": {"O": {"2": 15, "3": 45, "4": 12}, "Ti": {"5": 8, "6": 23, "7": 5}}, "structure_before_relaxing_made_from_the_r2scan_host": {"lattice_angstrom": [[10.582, -0.169, -0.152], [-0.168, 10.951, 0.12], [-0.153, 0.122, 10.548]], "positions_angstrom": {"O1": [-0.01, 3.15, 8.22], "O2": [9.37, 5.27, 8.88], "O3": [4.66, -0.02, 1.69], "O4": [3.52, 3.83, 6.7], "O5": [1.16, 2.45, 2.52], "O6": [7.96, 3.39, 7.78], "O7": [9.93, 7.89, 6.51], "O8": [0.43, 7.26, 8.75], "O9": [1.83, 9.92, 9.15], "O10": [1.32, 9.81, 6.56], "O11": [4.61, 10.17, 10.16], "O12": [5.74, 5.97, 4.16], "O13": [5.62, 3.78, 8.56], "O14": [8.03, 3.57, 0.27], "O15": [0.67, 0.61, 4.63], "O16": [9.16, 1.46, 3.09], "O17": [7.42, 1.65, 5.21], "O18": [1.47, 5.74, 0.22], "O19": [4.72, 2.76, 0.78], "O20": [10.18, -0.33, 0.87], "O21": [1.76, 2.77, 5.14], "O22": [5.36, 8.09, 8.54], "O23": [0.26, 4.29, 3.61], "O24": [9.64, 9.71, 8.53], "O25": [5.68, 10.99, 4.35], "O26": [4.63, 3.5, 3.89], "O27": [6.1, 4.71, 1.46], "O28": [6.47, 1.17, 0.17], "O29": [2.71, 4.11, 1.88], "O30": [10.23, 8.82, 3.35], "O31": [8.55, 1.42, 9.38], "O32": [7.33, 10.29, 2.22], "O33": [3.77, 10.02, 7.43], "O34": [6.11, 7.77, 0.71], "O35": [7.59, 6.44, 2.45], "O36": [2.42, 8.8, 2.45], "O37": [0.41, 1.0, 9.59], "O38": [1.6, 11.02, 2.26], "O39": [7.51, 7.66, 5.13], "O40": [1.88, 4.78, 8.23], "O41": [8.64, 7.13, 0.03], "O42": [3.81, 5.35, 9.89], "O43": [2.73, 7.62, 7.74], "O44": [9.64, 6.5, 4.27], "O45": [8.19, 5.31, 6.35], "O46": [0.36, 5.3, 6.32], "O47": [4.0, 1.53, 8.75], "O48": [7.36, 9.68, 10.12], "O49": [9.75, 5.23, 1.09], "O50": [1.84, 1.57, 7.21], "O51": [6.51, 9.68, 6.74], "O52": [2.88, 5.04, 4.55], "O53": [3.11, 10.13, 4.9], "O54": [6.7, 5.86, 9.69], "O55": [5.56, 5.92, 6.8], "O56": [6.58, 1.99, 2.82], "O57": [8.51, 10.13, 4.84], "O58": [3.34, 1.38, 3.77], "O59": [4.65, 8.32, 5.73], "O60": [1.79, 7.45, 5.09], "O61": [7.66, 7.31, 7.89], "O62": [5.93, 3.48, 5.94], "O63": [0.57, 8.12, 0.8], "O64": [5.29, 8.68, 2.81], "O65": [2.96, 7.82, 10.3], "O66": [0.15, 3.09, 0.41], "O67": [2.66, 1.29, 0.13], "O68": [7.97, 4.11, 4.16], "O69": [9.87, 2.75, 5.64], "O70": [4.68, 1.25, 6.09], "O71": [1.31, 6.26, 2.64], "O72": [4.0, 6.35, 1.9], "Ti73": [6.78, 5.05, 8.0], "Ti74": [7.83, 5.43, 0.76], "Ti75": [2.17, 0.76, 5.47], "Ti76": [6.95, 7.91, 9.56], "Ti77": [10.16, 6.58, 10.28], "Ti78": [2.37, 7.3, 1.41], "Ti79": [5.65, 1.98, 4.56], "Ti80": [6.58, 2.72, 1.18], "Ti81": [0.74, 4.36, 1.75], "Ti82": [4.63, 4.91, 5.28], "Ti83": [11.09, 9.3, 1.92], "Ti84": [7.84, 5.87, 4.22], "Ti85": [0.95, 1.36, 0.87], "Ti86": [4.27, 4.63, 0.94], "Ti87": [-0.04, 2.32, 4.13], "Ti88": [3.79, 9.01, 8.99], "Ti89": [0.86, 6.01, 4.39], "Ti90": [5.02, 10.27, 5.98], "Ti91": [7.78, 0.33, 3.63], "Ti92": [4.69, 2.73, 7.41], "Ti93": [8.13, 3.26, 5.85], "Ti94": [9.2, 3.14, 9.23], "Ti95": [3.24, 10.59, 3.04], "Ti96": [6.29, 7.83, 6.63], "Ti97": [2.78, 3.29, 3.62], "Ti98": [9.21, 8.47, 4.88], "Ti99": [4.68, 1.02, -0.04], "Ti100": [2.35, 6.23, 9.11], "Ti101": [1.21, 3.59, 6.98], "Ti102": [0.48, 9.05, 8.02], "Ti103": [9.09, -0.21, 9.76], "Ti104": [2.06, 0.79, 8.9], "Ti105": [2.75, 8.54, 6.1], "Ti106": [5.65, 6.99, 2.47], "Ti107": [5.99, 9.63, 1.24], "Ba108": [9.7, 6.07, 7.18]}}, "gap_in_hse06_ev": 4.19, "gap_in_r2scan_ev": 2.93, "levels": [{"charges": "0/−1", "above_valence_edge_in_hse06_ev": 2.58, "below_conduction_edge_in_hse06_ev": 1.61, "above_valence_edge_in_r2scan_ev": 1.45, "notes_on_hse06": ["Here the spin changes on the atoms beside the Ba, and hardly on the Ba itself."]}, {"charges": "−1/−2", "above_valence_edge_in_hse06_ev": 1.25, "below_conduction_edge_in_hse06_ev": 2.94, "above_valence_edge_in_r2scan_ev": 0.56, "notes_on_hse06": ["Here the spin changes on the atoms beside the Ba, and hardly on the Ba itself."]}, {"charges": "0/−2", "above_valence_edge_in_hse06_ev": 1.91, "below_conduction_edge_in_hse06_ev": 2.27, "above_valence_edge_in_r2scan_ev": 1.0}], "vertical_levels": [{"from_charge": "−1", "to_charge": "−2", "above_valence_edge_in_hse06_ev": 2.73, "below_conduction_edge_in_hse06_ev": 1.45}, {"from_charge": "−2", "to_charge": "−1", "above_valence_edge_in_hse06_ev": 0.1, "below_conduction_edge_in_hse06_ev": 4.08}], "states_in_hse06": [{"charge": "0", "unpaired_electrons": 0, "carriers": "on or beside the defect", "lowest_of_the_charges_tried_at_fermi_levels": "below 1.91 eV", "formation_energy_in_r2scan_ev": 3.7, "bonds_of_the_added_Ba": "O at 2.45, O at 2.55, O at 2.56, O at 2.61, O at 2.64, O at 2.67, O at 2.76, O at 2.79, O at 2.83, O at 2.90 Å", "new_bonds_between_anions": ["O2–O6 at 1.42 Å"], "other_minima": [{"uncorrected_energy_over_this_in_hse06_ev": 0.66, "unpaired_electrons": 0}], "unpaired_electrons_tried_in_either_method": [0, 2], "starts": {"HSE06": 2, "r²SCAN": 15}, "largest_force_ev_per_angstrom": 0.031, "relaxed_positions_of_atoms_that_moved_over_0.15_angstrom": {"O1": [0.12, 3.33, 8.04], "O2": [9.17, 4.8, 9.57], "O6": [8.39, 4.16, 8.56], "O7": [9.83, 8.41, 6.57], "O8": [0.42, 7.55, 9.03], "O9": [1.84, 10.1, 9.19], "O10": [1.36, 9.93, 6.67], "O13": [5.94, 3.52, 8.25], "O14": [8.11, 3.51, 0.81], "O17": [7.16, 1.47, 5.07], "O18": [1.5, 5.9, 0.29], "O20": [10.35, -0.27, 0.95], "O24": [9.66, 9.89, 8.79], "O25": [5.33, 10.83, 4.19], "O26": [4.62, 3.52, 3.64], "O28": [6.48, 1.34, 0.13], "O30": [10.36, 8.83, 3.53], "O32": [7.34, 10.37, 2.03], "O36": [2.57, 8.84, 2.61], "O37": [0.41, 1.35, 9.65], "O38": [1.8, 11.06, 2.39], "O40": [1.8, 5.11, 8.17], "O41": [8.68, 7.15, -0.13], "O43": [2.67, 7.77, 7.86], "O44": [9.64, 6.45, 4.48], "O45": [7.7, 4.87, 6.19], "O46": [0.84, 4.88, 5.88], "O49": [9.84, 5.43, 1.22], "O55": [5.36, 5.89, 6.74], "O56": [6.44, 1.86, 2.78], "O57": [8.3, 10.05, 4.65], "O60": [1.7, 7.42, 5.29], "O61": [7.46, 7.1, 7.82], "O62": [5.75, 3.33, 5.67], "O63": [0.65, 8.29, 1.05], "O64": [5.41, 8.62, 2.71], "O65": [3.01, 7.96, 10.41], "O66": [0.31, 3.16, 0.51], "O68": [7.91, 4.08, 3.79], "O69": [9.58, 2.7, 5.48], "Ti73": [6.63, 5.14, 7.92], "Ti74": [7.94, 5.3, 0.7], "Ti75": [2.06, 0.67, 5.53], "Ti77": [10.27, 6.91, 10.57], "Ti78": [2.5, 7.38, 1.52], "Ti79": [5.35, 1.89, 4.38], "Ti82": [4.67, 4.89, 5.13], "Ti83": [11.24, 9.44, 2.18], "Ti85": [1.09, 1.37, 1.01], "Ti93": [7.86, 3.21, 5.34], "Ti94": [9.73, 2.86, 9.32], "Ti95": [3.5, 10.54, 3.13], "Ti100": [2.34, 6.38, 9.2], "Ti101": [1.57, 3.64, 6.91], "Ti102": [0.38, 9.2, 8.12], "Ti103": [8.97, -0.18, 9.97], "Ba108": [9.83, 5.85, 7.2]}}, {"charge": "−1", "unpaired_electrons": 1, "carriers": "on or beside the defect", "formation_energy_in_r2scan_ev": 5.14, "correction_included_in_hse06_ev": -0.14, "bonds_of_the_added_Ba": "O at 2.47, O at 2.54, O at 2.54, O at 2.61, O at 2.64, O at 2.72, O at 2.77, O at 2.81, O at 2.84, O at 2.94 Å", "atoms_with_most_spin": [{"atom": "O2", "spin": 0.55, "from_the_added_atom_angstrom": 2.6, "bonds": "Ti at 2.05, Ti at 2.05, Ti at 2.22, Ba at 2.64 Å"}, {"atom": "O49", "spin": 0.45, "from_the_added_atom_angstrom": 4.6, "bonds": "Ti at 1.97, Ti at 1.99, Ti at 2.00 Å"}], "other_minima": [{"uncorrected_energy_over_this_in_hse06_ev": 0.12, "unpaired_electrons": 1, "carriers": "some trapped elsewhere in the film"}, {"uncorrected_energy_over_this_in_hse06_ev": 0.24, "unpaired_electrons": 1}], "unpaired_electrons_tried_in_either_method": [1], "starts": {"HSE06": 3, "r²SCAN": 10}, "largest_force_ev_per_angstrom": 0.029, "relaxed_positions_of_atoms_that_moved_over_0.15_angstrom": {"O1": [0.06, 3.35, 8.2], "O2": [9.39, 5.1, 9.71], "O4": [3.4, 3.74, 6.86], "O6": [8.12, 3.73, 7.86], "O7": [9.9, 8.36, 6.49], "O8": [0.4, 7.53, 9.0], "O10": [1.4, 9.93, 6.62], "O13": [5.61, 3.61, 8.54], "O14": [8.06, 3.48, 0.49], "O17": [7.27, 1.62, 5.15], "O24": [9.64, 9.87, 8.64], "O25": [5.54, 10.92, 4.28], "O36": [2.52, 8.83, 2.56], "O37": [0.36, 1.17, 9.68], "O38": [1.71, 11.05, 2.37], "O40": [1.74, 5.1, 8.17], "O43": [2.66, 7.74, 7.83], "O44": [9.64, 6.44, 4.46], "O45": [7.63, 5.16, 6.04], "O46": [0.83, 4.91, 5.89], "O49": [9.8, 5.31, 1.22], "O54": [6.77, 5.78, 9.57], "O55": [5.35, 5.91, 6.77], "O57": [8.37, 10.14, 4.72], "O62": [5.8, 3.39, 5.94], "O63": [0.63, 8.21, 1.02], "O64": [5.45, 8.61, 2.73], "O68": [7.99, 4.01, 3.98], "O69": [9.7, 2.72, 5.58], "Ti73": [6.6, 4.94, 7.91], "Ti74": [7.89, 5.32, 0.62], "Ti77": [10.22, 6.81, 10.48], "Ti79": [5.5, 1.91, 4.52], "Ti83": [11.18, 9.38, 2.11], "Ti93": [7.98, 3.27, 5.7], "Ti94": [9.39, 3.09, 9.27], "Ti100": [2.31, 6.36, 9.19], "Ti101": [1.46, 3.61, 6.94], "Ti102": [0.4, 9.18, 8.05], "Ti106": [5.77, 6.93, 2.34], "Ba108": [9.77, 5.86, 7.21]}}, {"charge": "−2", "unpaired_electrons": 0, "lowest_of_the_charges_tried_at_fermi_levels": "above 1.91 eV", "formation_energy_in_r2scan_ev": 5.7, "correction_included_in_hse06_ev": -0.2, "bonds_of_the_added_Ba": "O at 2.46, O at 2.52, O at 2.54, O at 2.55, O at 2.59, O at 2.72, O at 2.77, O at 2.87, O at 2.88, O at 2.99 Å", "unpaired_electrons_tried_in_either_method": [0, 2], "starts": {"HSE06": 2, "r²SCAN": 9}, "largest_force_ev_per_angstrom": 0.014, "relaxed_positions_of_atoms_that_moved_over_0.15_angstrom": {"O1": [0.06, 3.34, 8.19], "O2": [9.41, 5.12, 9.53], "O4": [3.41, 3.75, 6.86], "O6": [8.07, 3.68, 7.77], "O7": [9.9, 8.39, 6.49], "O8": [0.42, 7.53, 9.01], "O10": [1.42, 9.92, 6.65], "O14": [8.08, 3.52, 0.51], "O17": [7.27, 1.64, 5.16], "O24": [9.63, 9.87, 8.64], "O37": [0.39, 1.14, 9.68], "O40": [1.76, 5.08, 8.2], "O44": [9.65, 6.45, 4.46], "O45": [7.62, 5.2, 6.04], "O46": [0.86, 4.91, 5.91], "O49": [9.8, 5.36, 1.37], "O55": [5.34, 5.91, 6.79], "O57": [8.38, 10.15, 4.73], "O60": [1.73, 7.44, 5.25], "O62": [5.79, 3.4, 5.93], "O63": [0.61, 8.15, 1.01], "O68": [7.99, 4.04, 3.98], "O69": [9.69, 2.73, 5.58], "O71": [1.44, 6.25, 2.71], "Ti73": [6.63, 5.0, 7.93], "Ti77": [10.17, 6.62, 10.46], "Ti79": [5.49, 1.92, 4.52], "Ti93": [7.97, 3.29, 5.73], "Ti94": [9.38, 3.23, 9.26], "Ti100": [2.31, 6.36, 9.2], "Ti101": [1.46, 3.61, 6.95], "Ti102": [0.4, 9.17, 8.09], "Ti103": [9.04, -0.1, 9.86], "Ba108": [9.79, 5.89, 7.16]}}]}